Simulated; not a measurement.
{"formula": "Ti3Se4", "space_group": "P6_3/m", "property": "phonon-limited electrical resistivity", "method": {"name": "An attempt at harmonic phonons and their coupling to each spin's electrons by linear response in PBEsol, without spin–orbit coupling", "program": "dft", "known_error": "It leaves out magnons and disorder of the spins, and in our tests it gave 0.24 to 0.79 times the measured resistivities of seven magnets that are ordered at 300 K, and Fe's current a polarisation of 21%, against 77% measured in a film (arXiv:2412.20531)."}, "notes": ["It's in PBEsol since the DFT code's linear response in r²SCAN doesn't take magnets.", "The remaining notes are on the crystal's structure and ground state.", "Without a U, r²SCAN can turn an insulating sulfide or selenide with moments into a metal, as r²SCAN did GaV₄S₈ in our tests, though most such metals had no gap in HSE06 either."], "caution": "The crystal's structure or ground state is in some doubt; see the notes after the results.", "values": {"resistivity_300K_microohm_cm": null}, "structure": {"cell": {"a": 9.889, "c": 3.606}, "sites": [["Ti", "6h", 0.4881, 0.1279, 0.25], ["Se", "2c", "1/3", "2/3", 0.25], ["Se", "6h", 0.3506, 0.3018, 0.25]], "relaxed_in": "r²SCAN", "starting_structure": "a calculated one from the Materials Project"}, "ground_state": {"method": "r²SCAN", "program": "dft", "energy_above_hull_meV_per_atom": 0, "magnetic_order": "ferrimagnetic", "kind_of_order_is_decided_in_this_method": false}, "notes_on_the_results": {"notes": ["No value is given. PBEsol loses its moments, so the response would be of another state than the ground state's. Either state may be the real one.", "The remaining notes are on the crystal's structure and ground state.", "Only some starts reach its moments, and DFT often gives such a metal moments that the real one lacks, so this one's may not be real.", "In its magnetic order, a distortion strains the crystal by up to 0.3% and shifts atoms by up to 0.02 Å, which is averaged out in the structure that is given."]}, "run_times": {"this_property": ["PBEsol single point (14 atoms, 32 k-points, spin-polarised): 19 s on 4 vCPUs (AMD EPYC).", "PBEsol single point (14 atoms, 294 k-points, spin-polarised): 25 s on 16 vCPUs (AMD EPYC).", "PBEsol relaxation, 2 runs (14 atoms): 19 s (144 k-points, 7 steps) and 20 s (294 k-points, 3 steps) on 16 vCPUs (AMD EPYC).", "Together these used 18 vCPU-minutes."]}}